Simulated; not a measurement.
{"formula": "MnCrTiO6", "space_group": "P4_2nm", "property": "phonon spectrum", "method": {"name": "harmonic phonons by finite displacements in r²SCAN+U", "program": "Our DFT code for the forces and phonopy 4.13 for the interpolation, with our own scripts for the force constants and sums", "known_error": "In our tests of r²SCAN, 11 of 136 crystals with a measured structure had an imaginary mode, and in 7 crystals whose lowest mode was at 20i to 73i cm⁻¹, VASP's lay within 9 cm⁻¹ of it."}, "notes": ["The force constants are from frozen waves at 6 distinct wavevectors, on a superlattice that is at least 8 Å across.", "The zone's boundary is listed only where a wave doubles the cell.", "The dispersion's lines are in the reciprocal axes of the conventional cell, and run from Γ up to the wave that doubles the primitive cell. A point with * is interpolated, which is least sure for the lowest branches, and can make a real mode imaginary. On a superlattice under 10 Å across, a low mode with * can be off by half or more, as one was in our test of HfVGe. Without the LO–TO splitting, its longitudinal modes may be too low at ζ = 0, and any interpolated point is less sure.", "A negative frequency is an imaginary one.", "The remaining notes are on the crystal's structure and ground state.", "In our tests on oxides, the gap in r²SCAN with a U missed measured ones by 0.5 eV on average, and was about as often too wide as too narrow.", "r²SCAN+U can choose the wrong magnetic order, or give one to a crystal that really has none."], "caution": "Some of these results are doubtful; see the notes after them.", "values": {"has_imaginary_modes": true, "most_imaginary_frequency_cm-1": -163, "most_imaginary_at": "Z", "highest_frequency_cm-1": 808, "optical_frequencies_at_gamma_cm-1": [-163, -163, 119, 119, 145, 199, 199, 201, 230, 272, 272, 277, 312, 312, 325, 326, 332, 332, 344, 369, 369, 382, 382, 389, 393, 393, 399, 406, 444, 445, 445, 453, 466, 466, 499, 504, 504, 536, 538, 538, 548, 568, 576, 576, 613, 624, 643, 688, 692, 766, 798], "frequencies_at_zone_boundary_cm-1": {"Z": [-163, -163, 99, 99, 131, 131, 174, 174, 177, 177, 182, 182, 267, 267, 275, 275, 310, 310, 324, 324, 334, 334, 362, 362, 370, 370, 396, 396, 421, 421, 432, 432, 469, 469, 479, 479, 497, 497, 519, 519, 525, 525, 560, 560, 578, 578, 614, 614, 636, 636, 686, 686, 786, 786], "A": [-7, -7, 117, 117, 175, 175, 205, 205, 232, 241, 255, 265, 265, 265, 277, 277, 290, 290, 306, 309, 315, 316, 327, 336, 353, 353, 400, 400, 404, 431, 431, 432, 469, 471, 486, 486, 499, 504, 508, 508, 519, 519, 519, 533, 541, 541, 590, 590, 666, 679, 716, 721, 772, 775], "M": [49, 49, 95, 95, 161, 161, 199, 199, 218, 218, 224, 224, 255, 255, 306, 306, 307, 307, 316, 316, 332, 332, 352, 352, 379, 379, 386, 386, 393, 393, 452, 452, 461, 461, 465, 465, 488, 488, 491, 491, 519, 519, 536, 536, 556, 556, 591, 591, 674, 674, 718, 718, 774, 774], "X": [118, 118, 172, 172, 184, 184, 192, 192, 212, 212, 235, 235, 270, 270, 287, 287, 291, 291, 310, 310, 331, 331, 345, 345, 377, 377, 401, 401, 409, 409, 428, 428, 459, 459, 487, 487, 502, 502, 517, 517, 541, 541, 564, 564, 595, 595, 600, 600, 660, 660, 694, 694, 772, 772], "R": [132, 132, 170, 170, 183, 183, 191, 191, 219, 219, 233, 233, 272, 272, 287, 287, 309, 309, 318, 318, 321, 321, 333, 333, 341, 341, 390, 390, 417, 417, 436, 436, 466, 466, 494, 494, 508, 508, 530, 530, 535, 535, 569, 569, 585, 585, 604, 604, 646, 646, 708, 708, 766, 766]}, "dispersion_cm-1": {"(ζ, 0, 0)": {"ζ = 0": [-163, -163, 0, 0, 0, 119, 119, 145, 199, 199, 201, 230, 272, 272, 277, 312, 312, 325, 326, 332, 332, 344, 369, 369, 382, 382, 389, 393, 393, 399, 406, 444, 445, 445, 453, 466, 466, 499, 504, 504, 536, 538, 538, 548, 568, 576, 576, 613, 624, 643, 688, 692, 766, 798], "ζ = 1/4*": [43, 60, 116, 126, 144, 155, 157, 181, 195, 203, 205, 234, 256, 262, 273, 287, 295, 321, 327, 328, 348, 355, 361, 363, 368, 372, 384, 388, 394, 409, 430, 435, 445, 465, 467, 475, 489, 500, 503, 511, 538, 542, 545, 555, 567, 586, 590, 626, 640, 656, 676, 681, 756, 808], "ζ = 1/2": [118, 118, 172, 172, 184, 184, 192, 192, 212, 212, 235, 235, 270, 270, 287, 287, 291, 291, 310, 310, 331, 331, 345, 345, 377, 377, 401, 401, 409, 409, 428, 428, 459, 459, 487, 487, 502, 502, 517, 517, 541, 541, 564, 564, 595, 595, 600, 600, 660, 660, 694, 694, 772, 772]}, "(ζ, ζ, 0)": {"ζ = 0": [-163, -163, 0, 0, 0, 119, 119, 145, 199, 199, 201, 230, 272, 272, 277, 312, 312, 325, 326, 332, 332, 344, 369, 369, 382, 382, 389, 393, 393, 399, 406, 444, 445, 445, 453, 466, 466, 499, 504, 504, 536, 538, 538, 548, 568, 576, 576, 613, 624, 643, 688, 692, 766, 798], "ζ = 1/4*": [74, 100, 121, 143, 151, 158, 181, 200, 201, 223, 224, 237, 250, 253, 273, 291, 301, 307, 321, 323, 336, 338, 348, 353, 367, 377, 385, 395, 418, 418, 431, 437, 449, 453, 463, 485, 486, 495, 507, 516, 530, 540, 549, 554, 564, 590, 593, 613, 641, 673, 681, 694, 760, 800], "ζ = 1/2": [49, 49, 95, 95, 161, 161, 199, 199, 218, 218, 224, 224, 255, 255, 306, 306, 307, 307, 316, 316, 332, 332, 352, 352, 379, 379, 386, 386, 393, 393, 452, 452, 461, 461, 465, 465, 488, 488, 491, 491, 519, 519, 536, 536, 556, 556, 591, 591, 674, 674, 718, 718, 774, 774]}, "(0, 0, ζ)": {"ζ = 0": [-163, -163, 0, 0, 0, 119, 119, 145, 199, 199, 201, 230, 272, 272, 277, 312, 312, 325, 326, 332, 332, 344, 369, 369, 382, 382, 389, 393, 393, 399, 406, 444, 445, 445, 453, 466, 466, 499, 504, 504, 536, 538, 538, 548, 568, 576, 576, 613, 624, 643, 688, 692, 766, 798], "ζ = 1/4*": [-163, -163, 62, 62, 92, 126, 126, 153, 190, 190, 208, 221, 267, 268, 268, 300, 310, 310, 320, 333, 333, 361, 361, 366, 376, 376, 390, 396, 396, 416, 417, 441, 457, 457, 471, 471, 501, 501, 505, 516, 532, 532, 532, 561, 561, 577, 577, 608, 621, 655, 686, 698, 772, 797], "ζ = 1/2": [-163, -163, 99, 99, 131, 131, 174, 174, 177, 177, 182, 182, 267, 267, 275, 275, 310, 310, 324, 324, 334, 334, 362, 362, 370, 370, 396, 396, 421, 421, 432, 432, 469, 469, 479, 479, 497, 497, 519, 519, 525, 525, 560, 560, 578, 578, 614, 614, 636, 636, 686, 686, 786, 786]}}, "density_of_states": {"bin_width_cm-1": 50, "percent_of_modes": [0, 1, 5, 8, 8, 8, 12, 9, 8, 9, 11, 8, 3, 5, 1, 3, 0], "percent_imaginary": 0.7}, "mean_frequency_cm-1": null, "zero_point_energy_meV_per_atom": null, "vibrational_entropy_J_per_K_mol_atoms": null, "isochoric_heat_capacity_J_per_K_mol_atoms": null}, "structure": {"cell": {"a": 4.472, "c": 8.767}, "sites": [["Mn", "2a", 0, 0, 0], ["Cr", "2a", 0, 0, 0.3334], ["Ti", "2a", 0, 0, 0.6631], ["O", "4c", 0.1913, 0.1913, 0.1658], ["O", "4c", 0.1997, 0.1997, 0.8358], ["O", "4c", 0.2002, 0.2002, 0.4991]], "relaxed_in": "r²SCAN+U (U = 1.7 eV on Mn, 1 eV on Cr and 1.4 eV on Ti)", "starting_structure": "a calculated one from the Alexandria database"}, "ground_state": {"method": "r²SCAN+U", "program": "our DFT code", "energy_above_hull_meV_per_atom": 37, "magnetic_order": "ferromagnetic", "kind_of_order_is_decided_in_this_method": false}, "notes_on_the_results": {"notes": ["With so small a gap the electrons are smeared by 0.15 eV, as a metal's are, which can put some of them across it.", "The band gap in r²SCAN+U is too small for Born charges, so the LO–TO splitting is left out near Γ, and the top of each band of modes may be too low. So may the highest frequency, and any gap between the bands may be too wide or not be real.", "There are imaginary modes at 3 of the 6 wavevectors that were calculated. The lowest calculated mode is 163i cm⁻¹ at Z. It has 54% of its kinetic energy on O and 30% on Ti, and moves the atoms mostly perpendicular to c. O moves furthest. So the crystal would distort at 0 K, unless zero-point motion prevents it. Heat can make such a structure stable, which harmonic phonons can't show.", "The sums over the modes don't count as values, since they need every mode to be real. With every imaginary mode, which is 0.7% of all, taken as a real one of the same size, the sums over the zone give a mean frequency of 400 cm⁻¹, a zero-point energy of 74.5 meV per atom, and at 298 K an entropy of 15.5 and a heat capacity of 18.1 J/(K·mol of atoms). The lowest gap in the spectrum runs from 721 to 749 cm⁻¹.", "The forces are those of its calculated ferromagnetic order at 0 K.", "The remaining notes are on the crystal's structure and ground state.", "The magnetic order is undecided, since the lowest states are too close to rank with confidence.", "The gap depends on the order: in r²SCAN+U and on the same k-points, another state, with opposed spins and no net moment, has a gap that is 0.46 eV wider."]}, "run_times": {"this_property": ["Our DFT code, r²SCAN+U single point, 74 runs (spin-polarised): from 20 s (18 atoms, 288 k-points) to 2.8 min (36 atoms, 144 k-points) on 16 vCPUs (AMD EPYC), summing to 2.4 h.", "phonopy, phonon spectrum and thermal properties from given force constants (18 atoms): 2 s on 4 vCPUs (AMD EPYC).", "phonopy, phonon density of states from given force constants (18 atoms): 2 s on 4 vCPUs (AMD EPYC).", "phonopy, phonon dispersion from given force constants (18 atoms): 1 s on 4 vCPUs (AMD EPYC).", "Together these used 38 vCPU-hours."]}}